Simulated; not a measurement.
{"formula": "Zr2FeNiSb2", "space_group": "I-42d", "property": "phonon spectrum", "method": {"name": "harmonic phonons by finite displacements in r²SCAN", "program": "The DFT code for the forces and phonopy 4.13 for the interpolation, with our own scripts for the force constants and sums", "known_error": "In our tests of r²SCAN on insulators without moments, the highest optical frequency at Γ, without any longitudinal shift, was typically 1.3% from the measured one (91 crystals) and the entropy at 298 K 1.2% (62), with nine in ten within about 6 and 4%, but one soft polar mode was 30% too low."}, "notes": ["The force constants are from frozen waves at 4 distinct wavevectors, on a superlattice that is at least 12 Å across.", "The LO–TO splitting is from Born charges and ε∞ found by perturbation theory with r²SCAN.", "The optical frequencies at Γ are without the shift of the longitudinal modes.", "The sums over the modes are given whether or not the crystal survives to each temperature, and leave out anharmonicity and thermal expansion.", "An instability between the calculated wavevectors could be missed, as could a weak one to a uniform strain.", "The Debye temperature is that of a Debye spectrum with the same mean frequency, and can lie far from the usual one, which rests on the sound waves.", "The dispersion's lines are in the reciprocal axes of the conventional cell, and run from Γ up to the wave that doubles the primitive cell. A point with * is interpolated, which is least sure for the lowest branches, and can make a real mode imaginary. At ζ = 0 the longitudinal modes have their shift for that direction.", "Wavevectors q are in the reciprocal axes of the conventional cell.", "The values leave out spin–orbit coupling."], "caution": "The crystal's structure or ground state is in some doubt; see the notes after the results.", "values": {"has_imaginary_modes": false, "highest_frequency_cm-1": 300, "optical_frequencies_at_gamma_cm-1": [94, 103, 104, 105, 107, 109, 109, 158, 158, 177, 177, 181, 183, 188, 188, 202, 202, 203, 213, 213, 226, 226, 230, 231, 234, 234, 236, 236, 237, 238, 256, 256, 266], "highest_longitudinal_frequency_at_gamma_cm-1": 300, "frequencies_at_zone_boundary_cm-1": {"q = (0, 0, 1)": [73, 73, 75, 75, 99, 99, 108, 108, 109, 109, 149, 149, 161, 161, 185, 185, 188, 188, 197, 197, 207, 207, 223, 223, 225, 225, 229, 229, 230, 230, 237, 237, 272, 272, 287, 287], "q = (1/2, 0, 1/2)": [81, 82, 97, 98, 102, 102, 122, 126, 145, 149, 151, 152, 163, 165, 170, 176, 189, 194, 196, 197, 200, 204, 208, 209, 220, 223, 225, 226, 231, 232, 235, 241, 252, 259, 266, 298], "q = (1/2, 1/2, 0)": [94, 94, 126, 126, 130, 130, 134, 134, 157, 157, 162, 162, 169, 169, 172, 172, 173, 173, 183, 183, 203, 203, 206, 206, 214, 214, 221, 221, 227, 227, 231, 231, 261, 261, 269, 269]}, "dispersion_cm-1": {"(ζ, 0, 0)": {"ζ = 0": [0, 0, 0, 94, 103, 104, 105, 107, 109, 109, 158, 158, 177, 179, 181, 183, 188, 190, 202, 202, 203, 213, 214, 226, 226, 230, 231, 234, 236, 236, 237, 238, 240, 256, 266, 300], "ζ = 1/2*": [73, 75, 95, 95, 102, 106, 129, 131, 147, 151, 159, 160, 160, 164, 170, 179, 183, 184, 185, 197, 200, 205, 207, 214, 221, 222, 226, 230, 232, 233, 235, 238, 249, 264, 267, 297], "ζ = 1": [73, 73, 75, 75, 99, 99, 108, 108, 109, 109, 149, 149, 161, 161, 185, 185, 188, 188, 197, 197, 207, 207, 223, 223, 225, 225, 229, 229, 230, 230, 237, 237, 272, 272, 287, 287]}, "(ζ, ζ, 0)": {"ζ = 0": [0, 0, 0, 94, 103, 104, 105, 107, 109, 109, 158, 158, 177, 179, 181, 183, 188, 190, 202, 202, 203, 213, 214, 226, 226, 230, 231, 234, 236, 236, 237, 238, 240, 256, 266, 300], "ζ = 1/4*": [56, 67, 100, 102, 119, 121, 122, 123, 128, 128, 148, 148, 170, 170, 177, 191, 192, 192, 194, 197, 200, 207, 208, 213, 218, 221, 223, 224, 229, 236, 238, 243, 252, 255, 265, 290], "ζ = 1/2": [94, 94, 126, 126, 130, 130, 134, 134, 157, 157, 162, 162, 169, 169, 172, 172, 173, 173, 183, 183, 203, 203, 206, 206, 214, 214, 221, 221, 227, 227, 231, 231, 261, 261, 269, 269]}, "(0, 0, ζ)": {"ζ = 0": [0, 0, 0, 94, 103, 105, 106, 107, 109, 109, 158, 158, 177, 177, 181, 183, 188, 188, 202, 202, 203, 213, 213, 226, 226, 230, 232, 234, 234, 236, 237, 238, 256, 256, 266, 291], "ζ = 1/2*": [40, 40, 80, 99, 99, 99, 100, 108, 108, 120, 128, 128, 182, 185, 185, 185, 192, 196, 196, 206, 206, 209, 216, 216, 225, 225, 230, 230, 230, 230, 237, 238, 265, 265, 278, 291], "ζ = 1": [73, 73, 75, 75, 99, 99, 108, 108, 109, 109, 149, 149, 161, 161, 185, 185, 188, 188, 197, 197, 207, 207, 223, 223, 225, 225, 229, 229, 230, 230, 237, 237, 272, 272, 287, 287]}}, "density_of_states": {"bin_width_cm-1": 20, "percent_of_modes": [0, 0, 1, 2, 4, 12, 8, 6, 8, 15, 13, 19, 4, 5, 3]}, "mean_frequency_cm-1": 183, "mean_frequency_by_element_cm-1": {"Zr": 179, "Fe": 233, "Ni": 196, "Sb": 155}, "debye_temperature_of_the_mean_frequency_K": 351, "widest_gap_cm-1": 0, "zero_point_energy_meV_per_atom": 34.0, "vibrational_free_energy_meV_per_atom": {"50 K": 34, "100 K": 31, "200 K": 15, "298 K": -11, "600 K": -136, "1000 K": -360}, "vibrational_entropy_J_per_K_mol_atoms": {"50 K": 1.9, "100 K": 8.6, "200 K": 21.4, "298 K": 30.4, "600 K": 47.2, "1000 K": 59.8}, "isochoric_heat_capacity_J_per_K_mol_atoms": {"50 K": 5.1, "100 K": 14.5, "200 K": 21.4, "298 K": 23.3, "600 K": 24.5, "1000 K": 24.8}, "isochoric_specific_heat_at_298_K_J_per_g_K": 0.258, "mean_on_site_force_constant_N_per_m": {"Zr": 187, "Fe": 187, "Ni": 139, "Sb": 189}, "rms_displacement_along_one_axis_at_298_K_Å": {"Zr": 0.063, "Fe": 0.062, "Ni": 0.068, "Sb": 0.063}, "rms_displacement_along_one_axis_at_0_K_Å": {"Zr": 0.034, "Fe": 0.038, "Ni": 0.04, "Sb": 0.032}, "rms_displacement_by_axis_at_298_K_Å": {"Zr": {"c": 0.063, "perpendicular to c": 0.063}, "Fe": {"c": 0.062, "perpendicular to c": 0.062}, "Ni": {"c": 0.068, "perpendicular to c": 0.067}, "Sb": {"c": 0.063, "perpendicular to c": 0.063}}}, "structure": {"cell": {"a": 6.092, "c": 12.17}, "sites": [["Zr", "8d", 0.246, 0.25, 0.125], ["Fe", "4a", 0, 0, 0], ["Ni", "4b", 0, 0, 0.5], ["Sb", "8d", 0.7548, 0.25, 0.125]], "relaxed_in": "r²SCAN", "starting_structure": "a calculated one from the Open Quantum Materials Database"}, "ground_state": {"method": "r²SCAN", "program": "dft", "energy_above_hull_meV_per_atom": 0, "magnetic_order": "none"}, "notes_on_the_results": {"notes": ["The zone's boundary is listed only where a wave doubles the cell. The softest mode there has 50% of its kinetic energy on Sb and 34% on Zr, and moves the atoms mostly perpendicular to c.", "The spectrum has no gap wider than 6 cm⁻¹.", "The remaining notes are on the crystal's structure and ground state.", "Without spin–orbit coupling, a narrow gap in r²SCAN of a compound of Sb, Te, Hg or Tl can be too wide as well as too narrow."]}, "run_times": {"this_property": ["r²SCAN single point (12 atoms, 256 k-points): 49 s on 4 vCPUs (Intel Xeon).", "r²SCAN single point, 47 runs: from 19 s (12 atoms, 256 k-points) to 2.5 min (24 atoms, 128 k-points) on 16 vCPUs, summing to 61 min.", "r²SCAN DFPT permittivity and Born charges with their ground state (12 atoms, 5×5×5 k-mesh, further k-points of its own for the field's response): 13 s on 16 vCPUs (AMD EPYC).", "phonopy, phonon spectrum and thermal properties from given force constants (12 atoms): 8 s on 4 vCPUs (Intel Xeon).", "phonopy, phonon density of states from given force constants (12 atoms): 4 s on 4 vCPUs (Intel Xeon).", "phonopy, phonon dispersion from given force constants (12 atoms): 2 s on 4 vCPUs (Intel Xeon).", "Together these used 16 vCPU-hours."]}}